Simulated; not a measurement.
{"formula": "NaBa3NbO6", "space_group": "R-3c", "property": "band gap's change with temperature", "method": {"name": "the non-adiabatic theory of Allen, Heine and Cardona, with r²SCAN's electrons and harmonic phonons from displaced atoms in a supercell, and a learned potential's thermal expansion", "program": "VASP 6.6.1, with our DFT code for the Born charges, the electronic permittivity and the expansion's effect on the gap; UPET 0.3.1 for the learned potentials; phonopy 4.13.0 to test the phonons; and our own scripts for the force constants, the longest polar waves, Fröhlich's estimate and the expansion", "known_error": "In our tests on tetrahedral group IV, III–V and II–VI semiconductors, 12 slopes near 300 K were typically 12% off measurement, mostly too gentle, and 15 zero-point shifts 40% off (most against the values in Miglio et al., arXiv:2011.12765), mostly too large in size, but other crystals may err far more: in LiH the method missed nearly all of the gap's measured fall from 0 to 300 K."}, "notes": ["Each shift, and each change of the cell, is from the static crystal, whose atoms are at rest. A band edge's shift is positive upward in energy. The edges' wave vectors are the ground state's, and a real or warm crystal may order its valleys otherwise. Excitons, spin–orbit coupling and the phonons' anharmonicity are left out.", "The thermal expansion is by the quasi-harmonic approximation to first order, in the learned potential PET-OMAD, on a structure that the potential relaxed and DFT didn't. Its strains are put on the cell that is given, and DFT gives their effect on the gap.", "Such potentials' expansions are typically 10 to 20% off measurement, and sometimes far more, and they often err on which axis expands more.", "The phonons were calculated in one supercell, of 88 atoms and with one wave vector for its electrons, and interpolated to a mesh of 12×12×12, with a correction for longer polar waves.", "A broadening of the levels by 20 meV leaves the polar phonons' part of the slope unsure by about 20%, and usually too steep.", "Fröhlich's binding, αħω, is what the field of the polar phonons alone would give a carrier at its band edge, and is only for comparison. Its mass is the square of the mean of √m over directions and over the edge's bands, a polar phonon's energy from the edge.", "A band edge's k is in the reciprocal vectors of the cell that is given.", "The gap at 300 K is the ground state's gap plus the shift, so it has that gap's error.", "The remaining notes are on the crystal's structure and ground state.", "In a wide-gap oxide of Ti, V, Nb, Ta, Mo or W, the gap in r²SCAN is typically 0 to 15% below the measured edge of absorption, by our tests."], "caution": "Some of these results are doubtful; see the notes after them.", "values": {"slope_at_300_K_meV_per_K": -0.78, "zero_point_shift_meV": -541, "shift_at_300_K_meV": -667, "change_from_0_to_300_K_meV": -126, "band_gap_at_300_K_in_r²SCAN_eV": 2.96, "by_vibrations_at_a_fixed_lattice": {"slope_at_300_K_meV_per_K": -0.71, "zero_point_shift_meV": -531, "shift_at_300_K_meV": -645}, "by_thermal_expansion": {"slope_at_300_K_meV_per_K": -0.06, "zero_point_shift_meV": -10, "shift_at_300_K_meV": -22}, "valence_edge_at_a_fixed_lattice": {"at": "the zone-boundary point k = (0.5, 0.5, 0)", "slope_at_300_K_meV_per_K": 0.5, "zero_point_shift_meV": 329, "shift_at_300_K_meV": 414}, "conduction_edge_at_a_fixed_lattice": {"at": "the zone-boundary point k = (0.5, 0.5, 0)", "slope_at_300_K_meV_per_K": -0.21, "zero_point_shift_meV": -202, "shift_at_300_K_meV": -230}, "frohlich_coupling": {"hole": 6.6, "electron": 3.3}, "frohlich_binding_meV": {"hole": 407, "electron": 205}, "frohlich_mass_m_e": {"hole": 4.6, "electron": 1.2}, "mean_electronic_permittivity": 4.0, "mean_static_permittivity": 22.1, "mean_polar_phonon_meV": 61, "mean_phonon_meV": 32, "rms_displacement_along_one_axis_pm": {"O": {"0 K": 6.2, "300 K": 9.6}, "Na": {"0 K": 6.3, "300 K": 10.7}, "Nb": {"0 K": 3.3, "300 K": 6.6}, "Ba": {"0 K": 3.6, "300 K": 8.4}}, "volume_change_in_a_learned_potential_percent": {"0 K": 0.71, "300 K": 1.65}, "axes_change_at_300_K_in_a_learned_potential_percent": {"a": 0.51, "c": 0.63}}, "structure": {"cell": {"a": 10.29, "c": 11.934}, "sites": [["Na", "6a", 0, 0, 0.25], ["Ba", "18e", 0.3525, 0, 0.25], ["Nb", "6b", 0, 0, 0], ["O", "36f", 0.0204, 0.1688, 0.4019]], "relaxed_in": "r²SCAN", "starting_structure": "a calculated one from the Materials Project"}, "ground_state": {"method": "r²SCAN", "program": "our DFT code", "energy_above_hull_meV_per_atom": 0, "band_gap_eV": 3.63, "magnetic_order": "none"}, "notes_on_the_results": {"notes": ["A second learned potential, PET-MAD, gives its own expansion, likewise of a structure that it relaxed, which moves the gap by −9 meV at 0 K and −20 meV at 300 K, with a slope of −0.056 meV/K.", "Halving that mesh moves the shifts at 0 and 300 K by 3 and 4 meV, and the slope by 0.01 meV/K.", "A hole couples so strongly that it may well trap itself, which this theory leaves out.", "In a first supercell, of 44 atoms, a phonon branch came out imaginary or nearly so between the calculated wave vectors, so the run was repeated in one of 88 atoms, whose result this is.", "In the first supercell the gap's shifts at a fixed lattice, at 0 and 300 K, were −534 and −646 meV, with a slope of −0.708 meV/K, and may be far off.", "In VASP's runs for the vibrations, the gap between the wave vectors of the ground state's edges is 3.62 eV before any shift."]}, "run_times": {"this_property": ["Our DFT code, r²SCAN single point, 8 runs (22 atoms): from 10 s (32 k-points) to 19 s (112 k-points) on 4 vCPUs, summing to 2.1 min.", "Our DFT code, r²SCAN DFPT permittivity and Born charges with their ground state (22 atoms, 32 k-points, further k-points of its own for the field's response): 15 s on 16 vCPUs (AMD EPYC).", "The learned potential PET-OMAD, relaxation, and quasi-harmonic phonons in supercells (22-atom unit cell): 3.8 min on 4 vCPUs (AMD EPYC).", "Our DFT code, r²SCAN single point with band energies, 7 runs (22 atoms, 32 k-points, bands at 24 k-points): 5 to 9 s each on 16 vCPUs (AMD EPYC), summing to 50 s.", "The learned potential PET-MAD, relaxation, and quasi-harmonic phonons in supercells (22-atom unit cell): 4.9 min on 4 vCPUs (AMD EPYC)."]}}